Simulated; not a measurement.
{"material": "perovskite CaTiO₃ with 1 In for Ti and 1 interstitial H in 8 formula units, in the lowest arrangement found, stress-free", "wanted": "its permittivity, soft modes and gap, as a capacitor's dielectric", "series": ["perovskite ATiO₃ with 1 In for Ti and 1 interstitial H in 8 formula units, in the lowest arrangement found, stress-free: A changes", "perovskite CaTiO₃ with 1 M for Ti and 1 interstitial H in 8 formula units, in the lowest arrangement found, stress-free: M changes", "perovskite CaTiO₃ with 1 In for Ti in 8 formula units, made neutral, in the lowest arrangement found, stress-free: what makes it neutral changes"], "method": "Plane-wave PAW DFT in VASP 6.6.1 (a patched build, r10), at 0 K and without spin, in a neutral periodic cell, Ca₈Ti₇InHO₂₄. It has a cutoff of 600 eV, mostly the GW potentials, a correction for Pulay stress, and 8 k-points, moved a quarter of a step off Γ. The learned potential PET-MAD relaxed all 4 distinct arrangements of the added and missing atoms. It then searched for distortions from 37 shaken starts, and PBEsol relaxed its lowest 3 minima and went on from the lowest. Each functional relaxed the atoms and the lattice itself, and went on downhill wherever a vibration at Γ was unstable, alone or with a strain, whose stiffness was taken from the learned potential. So only distortions with this cell's period were tried. PBEsol then relaxed the cell again from forms in which some or all of its oppositely polarised chains of octahedra were made parallel. None ended in another form of this phase that was clearly lower. Force constants are by central differences: along all 120 directions in PBEsol, and along the soft and polar ones (23 in r²SCAN+rVV10 and 24 in the LDA) in the others, with PBEsol's between the rest. Optical permittivities and Born charges are by perturbation theory, which VASP doesn't have for meta-GGAs. So each permittivity that is labelled r²SCAN+rVV10 has that functional's structure and forces, but PBEsol's optical part and Born charges on that structure. For fields of 1 MV/cm, the atoms are relaxed at fixed strain under the field's forces on their zero-field Born charges, with the symmetry that the field leaves. Gaps are on a finer mesh through Γ. A hybrid's is for the r²SCAN+rVV10 structure, as PBEsol's gap there plus the hybrid's change from it on a coarse mesh. The dielectric-dependent hybrid is PBE0 with its share of exact exchange set to 1 over PBEsol's mean optical permittivity there.", "definitions": "Permittivities are relative and at fixed strain, for one domain with classical ions at 0 K, and have no part from moving walls, hopping defects or carriers. a, b and c are the conventional axes of the ideal perovskite structure, as this cell deforms them. Where it shears them, values along a, b and c are along the three perpendicular directions that lie nearest to them. A mean is a third of the trace. A numerical range is for every force constant being 0.1 eV/Å² stiffer or softer, and a permittivity is given as over a value where a direction that carries a dipole is too flat to resolve. The permittivity between two fields is the change in electric displacement over the change in field, each applied to the relaxed cell. An axis's soft mode is the lowest transverse vibration that gives at least a tenth of the ions' permittivity along it, or else the one that gives most. Where several give about a tenth, a slight change in the forces can change which that is. A negative frequency is an imaginary one. A polar distortion is one that allows a polarisation which the ions on their ideal sites wouldn't, and may be only a dopant's off-centring. Shifts are from the nearest ideal sites, less the anions' mean shift. Their polarisation has no part from the electrons, and includes that of the atoms that move around a dopant or vacancy, which isn't ferroelectricity. Space groups hold within 0.012 Å, and coordinations are Hoppe's effective ones. A cell's framework is the bonds of the cations on Ti's sites, up to 1.3 times each one's mean length. The cell counts as its phase while it keeps most of the ideal framework's bonds, gains few others, and keeps roughly its shape, so it may be tilted, distorted, or rebuilt around a dopant.", "known_errors": ["Against measurements, where the first method is judged by marks that were set beforehand. In these checks alone, a cell with any polar distortion counts as having a 1/ε of 0, since none of the measured crystals is ferroelectric.", "1/ε of titanates and KTaO₃ at room temperature, in r²SCAN+rVV10, PBEsol and the LDA: 5 values are off by a mean 46%, 61% and 32%, or with signs −43%, −61% and −12% (mark 20%). That misses. Scored again afterwards, with each polar cell's own permittivity: 5 values are off by a mean 36%, 42% and 32%, or with signs −33%, −41% and −12%.", "1/ε of rutile, titanates and BaZrO₃ under 50 K, in r²SCAN+rVV10, PBEsol and the LDA: 6 values are off by a mean 32%, 49% and 31%, or with signs −27%, −49% and −2.7% (mark 20%). That misses.", "1/ε between undoped oxides or their axes, in r²SCAN+rVV10, PBEsol and the LDA: 20 changes are off by 23%, 24% and 26% of their mean size (mark 50%); the sign is right in 20, 20 and 20 of 20 (mark 80%). That passes. Scored again afterwards, with each polar cell's own permittivity: 20 changes are off by 24%, 26% and 26% of their mean size; the sign is right in 20, 19 and 20 of 20.", "1/ε with doping or alloying, in rutile, perovskites and MgO, where Al in rutile has only a sign, in r²SCAN+rVV10, PBEsol and the LDA: 7 changes are off by 132%, 122% and 136% of their mean size (mark 50%); the sign is right in 8, 5 and 7 of 10 (mark 80%). That misses. Scored again afterwards, with each polar cell's own permittivity: 7 changes are off by 62%, 72% and 63% of their mean size; the sign is right in 8, 6 and 7 of 10.", "Whether a crystal, alloy or strained film is ferroelectric when cold, in r²SCAN+rVV10, PBEsol and the LDA: it's right in 17, 15 and 17 of 19 (mark 80%). That passes.", "SrTiO₃'s permittivity between ±1 MV/cm at room temperature, from a fit that is probably extrapolated, and which of two directions in rutile a field lowers more, in r²SCAN+rVV10, PBEsol and the LDA: 1 value is off by 39%, 54% and 17%, or with signs 39%, 54% and 17% (mark 30%); the sign is right in 1, 1 and 1 of 1 (mark 100%). That misses.", "Undoped oxides' soft modes at room temperature, in r²SCAN+rVV10, PBEsol and the LDA: 11 values are off by a mean 17%, 27% and 15%, or with signs −14%, −27% and −9% (mark 15%). That misses.", "Undoped oxides' lattice constants at room temperature, in r²SCAN+rVV10, PBEsol and the LDA: 12 values are off by a mean 0.2%, 0.3% and 1.2%, or with signs −0.2%, −0.3% and −1.2% (mark 0.5%). That passes.", "Undoped oxides' optical permittivity, which for the first method is PBEsol's on its structure, in r²SCAN+rVV10, PBEsol and the LDA: 7 values are off by a mean 15%, 16% and 15%, or with signs 15%, 16% and 15% (mark 10%). That misses.", "Undoped oxides' gaps, mostly optical ones, in HSE06, the dielectric-dependent hybrid, r²SCAN+rVV10, PBEsol and the LDA: 18 values are off by a mean 8%, 6%, 29%, 42% and 40%, or with signs −2.6%, 3.0%, −29%, −42% and −40% (mark 10%); 11 changes are off by 38%, 20%, 38%, 48% and 43% of their mean size (mark 50%); the sign is right in 10, 11, 10, 9 and 10 of 11 (mark 80%). That passes.", "Undoped CaTiO₃'s permittivity in r²SCAN+rVV10 is about 290 to 590 along its axes, against a measured 170 at room temperature (quoted by Železný and others).", "A ferroelectric cell's permittivity is that of one frozen domain. So a dopant or strain that makes it more polar can lower it here, and yet raise it at room temperature, by bringing the Curie point nearer. No such permittivity has a check against measurements.", "A finer k-mesh moved a soft mode's force constant by up to 0.1 eV/Å² in rutile, anatase and SrTiO₃, which is about 3% of a permittivity of 100, and 30% of one of 1,000. Equivalent axes can differ by as much. Four cases were repeated whole on finer meshes, which moved their gaps by under 1%.", "In the first 63 repeats in Quantum ESPRESSO, with other potentials, PBEsol's 1/ε differed by a median 3%. Soft crystals differed more: KTaO₃'s permittivity was about 330 here and 2,500 there, and BaO's 109 and 75.", "A doped cell is one arrangement, and not an average over them. So the arrangement, and the cell's shape, can decide the sign of a change, and of a trend with the share.", "The learned potential slightly favours polar forms. Of the first 135 cells that were searched again from another seed, two ended lower, by 1 and 4 meV per formula unit. "], "doubts": ["Some of these results are doubtful; see the notes after them."], "static_permittivity_along_a_b_c": {"r²SCAN+rVV10": [49.7, 71.5, 213], "PBEsol": [45.2, 70.8, 175], "LDA": [93.1, 68.8, 146]}, "mean_static_permittivity": {"r²SCAN+rVV10": 112, "PBEsol": 96.9, "LDA": 103}, "principal_static_permittivities": {"r²SCAN+rVV10": [49.4, 70.4, 215], "PBEsol": [44.6, 68.3, 178], "LDA": [66.0, 93.8, 148]}, "optical_permittivity_along_a_b_c": {"PBEsol on the r²SCAN+rVV10 structure": [5.5, 5.63, 5.52], "PBEsol": [5.46, 5.61, 5.5], "LDA": [5.66, 5.73, 5.6]}, "along c (the most polarisable axis in PBEsol)": {"static_permittivity's_numerical_range": {"r²SCAN+rVV10": [185, 254], "PBEsol": [155, 202], "LDA": [133, 163]}, "permittivity_between_fields_of_±1_MV_per_cm": {"r²SCAN+rVV10": 116, "PBEsol": 125, "LDA": 101}, "polarisation_gained_in_each_field_uC_per_cm2": {"r²SCAN+rVV10": [12.14, 8.27], "PBEsol": [14.44, 7.51], "LDA": [9.44, 8.19]}, "energy_stored_in_each_field_J_per_cm3": {"r²SCAN+rVV10": [4.22, 3.31], "PBEsol": [4.62, 3.13], "LDA": [3.94, 3.5]}}, "soft_mode_along_a_b_c_per_cm": {"r²SCAN+rVV10": [237, 120, 67], "PBEsol": [147, 119, 73], "LDA": [73, 120, 73]}, "its_share_of_the_ions'_permittivity": {"r²SCAN+rVV10": [0.07, 0.23, 0.79], "PBEsol": [0.07, 0.16, 0.73], "LDA": [0.32, 0.23, 0.35]}, "the_cell's_lowest_and_highest_optical_vibration_per_cm": {"PBEsol": [74, 2942]}, "gap_eV": {"r²SCAN+rVV10": 2.76, "PBEsol": 2.42, "LDA": 2.28, "HSE06": 3.92, "dielectric-dependent hybrid": 4.02}, "dielectric-dependent_hybrid's_share_of_exact_exchange": 0.18, "space_group": {"r²SCAN+rVV10": "P1, with a polar distortion", "PBEsol": "P1, with a polar distortion", "LDA": "P1, with a polar distortion"}, "a_b_c_A": {"r²SCAN+rVV10": [3.864, 3.833, 3.856], "PBEsol": [3.864, 3.828, 3.85], "LDA": [3.813, 3.791, 3.811]}, "angles_deg": {"r²SCAN+rVV10": [89.9, 90.0, 91.6], "PBEsol": [89.9, 89.9, 91.7], "LDA": [89.9, 90.0, 91.8]}, "volume_per_formula_unit_A3": {"r²SCAN+rVV10": 57.09, "PBEsol": 56.93, "LDA": 55.08}, "mean_polar_shift_of_Ti_along_a_b_c_A": {"r²SCAN+rVV10": [-0.095, 0.013, 0.005], "PBEsol": [-0.102, 0.011, 0.001], "LDA": [-0.07, 0.014, 0.017]}, "polarisation_of_the_ions'_shifts_by_formal_charges_uC_per_cm2": {"r²SCAN+rVV10": 10.2, "PBEsol": 10.9, "LDA": 8.0}, "mean_angle_at_the_anions_that_join_octahedra_deg": {"r²SCAN+rVV10": 151.3, "PBEsol": 150.8, "LDA": 150.4}, "what_explains_them_in_r²SCAN+rVV10": {"by_element": {"Ca": {"mean_bond_A": 2.45, "shortest_bond_A": 2.271, "coordination": 7.3, "largest_shift_A": 0.4, "mean_PBEsol_born_charge_along_a_b_c_e": [2.42, 2.49, 2.42]}, "Ti": {"mean_bond_A": 1.943, "shortest_bond_A": 1.833, "coordination": 5.6, "largest_shift_A": 0.24, "mean_PBEsol_born_charge_along_a_b_c_e": [6.02, 6.25, 6.1]}, "In": {"mean_bond_A": 2.124, "shortest_bond_A": 2.101, "coordination": 6.0, "largest_shift_A": 0.05, "mean_PBEsol_born_charge_along_a_b_c_e": [4.05, 3.93, 4.01]}, "O": {"largest_shift_A": 0.69, "mean_PBEsol_born_charge_along_a_b_c_e": [-2.75, -2.85, -2.79]}, "H": {"mean_bond_A": 0.986, "shortest_bond_A": 0.986, "coordination": 1.0, "largest_shift_A": 0.64, "mean_PBEsol_born_charge_along_a_b_c_e": [0.29, 0.74, 0.9]}}, "framework's_bonds": {"ideal": 48, "lost": 0, "new": 0}, "valence_edge": {"over_the_mean_potential_at_the_oxygen_cores_eV": 122.03, "elements'_shares": {"O": 0.88, "In": 0.07}}, "conduction_edge": {"over_the_mean_potential_at_the_oxygen_cores_eV": 124.8, "elements'_shares": {"Ti": 0.94}}}, "changes": {"from": "perovskite CaTiO₃, stress-free", "1000 over the mean static permittivity": {"r²SCAN+rVV10": 7.0, "PBEsol": 10.1, "LDA": 4.5, "methods_agree_on_the_sign": "yes", "note": "In PBEsol this change is only an estimate, since a direction in the cell that it's compared with is too flat to resolve. With a force constant of 0.02 eV/Å² there, 1000 over that cell's permittivity is 0.2, but it could be from 0 to 0.9."}, "the permittivity between fields of ±1 MV/cm along the most polarisable axis": {"r²SCAN+rVV10": -75.0, "PBEsol": -83.0, "LDA": -48.0, "methods_agree_on_the_sign": "yes"}, "the gap, in eV": {"r²SCAN+rVV10": -0.08, "PBEsol": -0.01, "LDA": -0.14, "HSE06": -0.05, "dielectric-dependent hybrid": 0.16, "methods_agree_on_the_sign": "no"}}, "r²SCAN+rVV10_structure": {"cell_A": [[7.727, -0.106, 0.002], [-0.106, 7.666, 0.004], [0.002, 0.004, 7.712]], "fractional_positions": {"Ca": "0.9514 0.0111 0.0012; 0.0221 0.9782 0.5008; 0.9751 0.5311 0.0002; 0.0074 0.4655 0.5008; 0.4883 0.0246 0.0043; 0.5333 0.9601 0.4972; 0.4729 0.5243 0.0018; 0.5282 0.4861 0.4997", "Ti": "0.2331 0.2535 0.2338; 0.2293 0.2471 0.7710; 0.2438 0.7629 0.2496; 0.7366 0.2504 0.2465; 0.7326 0.2479 0.7534; 0.7454 0.7431 0.2490; 0.7535 0.7434 0.7461", "In": "0.2514 0.7551 0.7471", "O": "0.2148 0.1743 0.0012; 0.0021 0.2075 0.2923; 0.2935 0.0008 0.3010; 0.2829 0.3035 0.4952; 0.9992 0.2048 0.7099; 0.3006 0.0243 0.6790; 0.3129 0.7821 0.0132; 0.0028 0.7901 0.2032; 0.2110 0.4881 0.1971; 0.1925 0.7049 0.4833; 0.9888 0.8014 0.7941; 0.2038 0.4831 0.8040; 0.7979 0.2764 0.0027; 0.5009 0.2867 0.2037; 0.7108 0.9996 0.2155; 0.6990 0.2263 0.5008; 0.5020 0.2948 0.7987; 0.7036 0.0024 0.7877; 0.7210 0.7064 0.0027; 0.5060 0.7068 0.2937; 0.7924 0.4986 0.2876; 0.7856 0.7921 0.4981; 0.5144 0.7036 0.7025; 0.7970 0.4995 0.7153", "H": "0.3100 0.1801 0.5151"}}, "notes_on_the_results": {"doubts": ["In r²SCAN+rVV10, PBEsol and the LDA the cell is polar, so its permittivity may be a frozen ferroelectric's, and far from that at room temperature."]}, "run_times": ["a search with the learned potential PET-MAD (41 atoms): 252 s on 16 vCPUs (AMD EPYC).", "PBEsol relaxation in VASP, 6 runs (41 atoms): 206 to 1,105 s each on 32 vCPUs (AMD EPYC, Intel Xeon).", "PBEsol forces on displaced atoms in VASP, 15 runs (41 atoms): 1,077 to 2,288 s each on 32 vCPUs (AMD EPYC, Intel Xeon).", "r²SCAN+rVV10 relaxation in VASP (41 atoms): 1,268 s on 32 vCPUs (AMD EPYC).", "PBEsol permittivity and Born charges by perturbation theory in VASP, 2 runs (41 atoms): 1,606 to 1,915 s each on 32 vCPUs (AMD EPYC).", "r²SCAN+rVV10 forces on displaced atoms in VASP, 12 runs (41 atoms): 742 to 1,461 s each on 32 vCPUs (AMD EPYC, Intel Xeon).", "r²SCAN+rVV10 relaxation under constant forces in VASP, 6 runs (41 atoms): 721 to 1,633 s each on 32 vCPUs (AMD EPYC, Intel Xeon).", "PBEsol relaxation under constant forces in VASP, 2 runs (41 atoms): 742 to 765 s each on 32 vCPUs (AMD EPYC).", "LDA relaxation in VASP (41 atoms): 533 s on 32 vCPUs (AMD EPYC).", "LDA forces on displaced atoms in VASP, 4 runs (41 atoms): 867 to 1,285 s each on 32 vCPUs (AMD EPYC, Intel Xeon).", "LDA permittivity and Born charges by perturbation theory in VASP (41 atoms): 1,938 s on 32 vCPUs (Intel Xeon).", "LDA relaxation under constant forces in VASP, 2 runs (41 atoms): 480 to 537 s each on 32 vCPUs (AMD EPYC).", "r²SCAN+rVV10 levels on a fine mesh in VASP (41 atoms): 916 s on 32 vCPUs (AMD EPYC).", "PBEsol levels on a fine mesh in VASP, 2 runs (41 atoms): 476 to 601 s each on 32 vCPUs (AMD EPYC).", "LDA levels on a fine mesh in VASP (41 atoms): 346 s on 32 vCPUs (Intel Xeon).", "HSE06 single point in VASP (41 atoms): 1,192 s on 32 vCPUs (AMD EPYC).", "dielectric-dependent hybrid single point in VASP (41 atoms): 1,009 s on 32 vCPUs (Intel Xeon)."]}